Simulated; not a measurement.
{"formula": "Al2GeO4(OH)2", "space_group": "C2/c", "property": "quasiparticle band gap", "method": {"name": "G₀W₀ from r²SCAN, without phonons or spin–orbit coupling, but for the values that name the coupling", "program": "dft", "known_error": "In our tests on 11 crystals to which it gave over 7 eV, G₀W₀ from r²SCAN missed the measured band gap by 0.45 eV on average and by up to 0.9, and was too wide in all five oxides and too narrow in three of four fluorides."}, "notes": ["For the gap with spin–orbit coupling, each band edge is moved as the coupling moves it in r²SCAN.", "Excitons absorb light below this gap: by some tens of meV in a covalent semiconductor, by up to several tenths of an eV in an oxide, and by 1 to 4 eV where molecular ions or separate groups, such as NO₂⁻ or VO₄³⁻, hold them.", "The DFT code gives the quasiparticle levels, and our own scripts extrapolate them in plane waves and k-points and interpolate them onto a denser mesh of k-points.", "Coordinates of k are in the reciprocal axes of the conventional cell."], "caution": "Some of these results are doubtful; see the notes after them.", "structure": {"cell": {"a": 5.324, "b": 8.405, "c": 8.954, "beta": 102.29}, "sites": [["Al", "8f", 0.0774, 0.134, 0.4139], ["Ge", "4e", 0, 0.778, 0.25], ["O", "8f", 0.0701, 0.0921, 0.91], ["O", "8f", 0.0955, 0.3492, 0.4594], ["O", "8f", 0.2284, 0.1552, 0.2376], ["H", "8f", 0.0664, 0.4039, 0.0505]], "relaxed_in": "r²SCAN", "starting_structure": "a calculated one from the Materials Project"}, "values": {"band_gap_eV": 7.82, "gap_type": "direct, or nearly so", "valence_top_at": "Γ", "conduction_bottom_at": "Γ", "least_direct_gap_eV": 7.82, "numerical_error_eV": 0.07, "quasiparticle_weight_at_valence_top": 0.8, "quasiparticle_weight_at_conduction_bottom": 0.85, "gap_between_the_same_states_in_r²SCAN_eV": 5.16, "gap_between_the_same_states_with_bare_exchange_eV": 15.6, "band_gap_with_spin_orbit_eV": 7.82, "least_direct_gap_with_spin_orbit_eV": 7.82}, "ground_state": {"method": "r²SCAN", "program": "dft", "energy_above_hull_meV_per_atom": 7, "band_gap_eV": 5.08, "magnetic_order": "none"}, "notes_on_the_results": {"notes": ["Other k-points, in another valley or along a flat band, lie so near an edge in energy that whether the gap is direct is too close to tell. Taken at face value, the valence band is 0.04 eV lower at the zone-boundary point k = (0, 0, 0.5) than at Γ.", "In r²SCAN the valence-band top is at a point near k = (0.12, 0.53, 0.19), where G₀W₀'s band is too near its own top to tell which is higher.", "In r²SCAN, G₀W₀'s two edge states lie 0.07 eV farther apart than r²SCAN's own band edges.", "On 32 k-points, with the screening and the empty bands cut off at 100 eV, G₀W₀'s gap is an unconverged 7.50 eV. Extrapolating the mesh, from 18 and 32 points, changes that by −0.01 eV. Extrapolating the basis, by runs with harder PAW files and cutoffs of up to 260 eV on a coarser mesh, and by a remainder that is fitted to higher cutoffs in small cells, changes it by +0.34 eV. The numerical error is about ±0.07 eV, mostly from the basis.", "Leaving out phonons usually makes so wide a gap wider than the real one, but G₀W₀ itself can fall short here, and the two errors then partly cancel: against measured gaps with the phonons' narrowing removed, G₀W₀ from r²SCAN was 0.3 eV too narrow in MgO and 0.9 in LiF.", "Spin–orbit coupling changes r²SCAN's gap by under 0.02 eV."]}, "run_times": {"this_property": ["G₀W₀@r²SCAN quasiparticle energies with their ground state, 4 runs (22 atoms): from 9 s (3 k-points, 502 bands, 100 eV screening cutoff) to 58 s (3 k-points, 1,016 bands, 165 eV screening cutoff) on 4 vCPUs (Intel Xeon), summing to 2.4 min.", "G₀W₀@r²SCAN quasiparticle energies with their ground state, 2 runs (22 atoms): 24 s (32 k-points, 502 bands, 100 eV screening cutoff) and 66 s (3 k-points, 1,937 bands, 260 eV screening cutoff) on 16 vCPUs (Intel Xeon).", "r²SCAN single point with band energies, 2 runs (22 atoms, 48 k-points): 13 s (bands at 2 k-points) and 19 s (bands at 15 k-points) on 4 vCPUs (Intel Xeon).", "r²SCAN+SOC single point with band energies (22 atoms, 48 k-points, with a search for the band edges over many further k-points): 20 s on 16 vCPUs (Intel Xeon).", "Together these used 41 vCPU-minutes."]}}